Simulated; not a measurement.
{"film": "amorphous InGaZnO₄", "defect": "one added H", "method": "Plane-wave PAW DFT in VASP 6.6.1, with the potentials In_d, Ga_d_GW, Zn, O and H, at 450 eV, in a periodic amorphous cell of about 72 metal atoms, made self-consistent at the one k-point (¼, ¼, ¼). Each run begins with a rough one in PBEsol, which in a charged cell gives a BRMIX warning, as it starts from neutral atoms. Every run is a single point at a structure that r²SCAN relaxed in our DFT code, in a cell that a learned potential had quenched. A defect's structure is a minimum from a search about one site. It needn't be the lowest there, nor its charge the stable one. The cell has one defect for about 100 O, and a uniform background cancels any charge. Its O are matched to the perfect film's by the least movement, which also names any vacant site, and a distance from the defect is from the nearest of that site and its H. r²SCAN and LAK are meta-GGAs, and HSE06 is a screened hybrid. A shift is a core electron's binding energy, as XPS sees it, less its element's mean in the perfect cell. An initial-state shift has no hole, and is that of the depth of r²SCAN's 1s level, for the metals too. A shift with the hole comes from the cost in total energy of taking an electron from one atom's O 1s, In 3d, Ga 2p or Zn 2p shell and out of the cell, while the valence electrons relax, without spin, and the atoms and the other core electrons are held. That cost less the 1s level's depth is set against its mean over eight O, or two atoms of that metal, drawn at random from the perfect cell, and the difference is added to the initial-state shift. A defect's cell is aligned with the perfect one on the levels of the half of the atoms that lie furthest from the defect. The atoms described are any hydroxyl's O, the nearest metal to any H on metal and, where electrons are trapped, the nearby metal or pair of metals whose spheres gain most s electrons in r²SCAN. Beside an H, those must also match the metals that hold the electrons in our DFT code. If that leaves no O or no metal, the most changed one is added, which is that within 4 Å whose 1s level the defect moves most, up or down. In, Ga and Zn count as bonded to O within 2.65, 2.35 and 2.5 Å, and to H within 2.45, 2.2 and 2.25, and H to O within 1.3.", "film's_making": "The film is modelled by 8 cubic, periodic and stoichiometric cells of 168 atoms, with no surface and no hydrogen of their own. A learned potential cooled each from a melt, at 10 K/ps from 1,900 to 700 K, at no pressure. r²SCAN relaxed the cells to zero pressure, though a cube keeps a shear stress of about 1 GPa, and aged them: it put a vacancy (neutral, and +2) or a proton at each O, or a hydride beside each metal atom, relaxed, undid that and relaxed again, and kept any form that was over 0.04 eV lower with no O–O or metal–metal bond. A wider search can still find lower ones. A sputtered or ALD film isn't made so, and its structure may differ.", "known_errors": "An initial-state shift can have the wrong sign beside a defect: in our first 450 or so defects, r²SCAN's hole added 0.4 to 1.0 eV at a hydroxyl, and took 0.3 to 1.0 eV from a metal with trapped electrons, 0.2 ± 0.1 from a hydride's metal and 0.1 ± 0.2 from an O beside a vacancy. Beside a charged defect that was alone, with no free carriers, the shifts would be roughly 0.2 eV higher for each positive charge and lower for each negative one, which can be 100% of them, and that isn't added. The few drawn atoms leave the zero of the shifts with a hole unsure by about 0.04 eV, or 8% of a shift of 0.5 eV. In five defects' cells, a cutoff of 600 eV or four k-points moved r²SCAN's shifts by at most 0.01 eV, or 2% of their mean size. Between gases, such shifts were within about 5% of those of PySCF with all electrons, though each metal had only two or three gases. No larger cell was tried, and no second code has repeated a film.", "lab_check": "Against hydroxyls' measured O 1s shifts in eight crystalline hydroxides and oxyhydroxides, r²SCAN's were 14% (0.16 eV) off on average, mostly too small, which passes our bar of 25%. LAK's and HSE06's were 12% off. In amorphous InGaZnO₄, ZnGa₂O₄ and ZnAl₂O₄, seven separations of O 1s from a metal's line, less the same in that metal's own oxide, were 92% (0.23 eV) off in r²SCAN, which misses that bar, though the sources themselves scatter by 0.1 to 0.3 eV. The shifts of metal–metal bonds in GaSe and InSe had the right sign and were 33% too small, but are too few for a test. No shift at a vacancy or a hydride was checked.", "series": "XPS shifts: added H atoms in amorphous InGaZnO₄", "cell": {"name": "cell 2, site 164", "atoms_with_no_defect": "In24 Ga24 Zn24 O96", "side_Å": 12.93, "film's_density_g/cm³": 5.84}, "charge": "−1", "hydrogen_is": "a hydroxyl", "atoms_within_4_Å_of_the_defect_or_described_below,_by_their_numbers_in_this_cell,_xyz_in_Å": "H 168: 0.00 0.00 0.00; O 127: -0.77 -0.21 0.56; O 164: -0.24 -0.47 -2.16; O 139: 1.66 1.13 1.15; In 15: 0.38 0.05 2.45; In 11: -1.43 -1.84 -0.94; In 8: -2.00 1.55 -0.38; Zn 49: 2.79 -0.26 0.57; O 161: 1.65 -1.51 1.87; Ga 45: 1.18 2.78 0.57; O 99: 2.82 -1.04 -1.18; O 80: 1.05 2.88 -1.25; Zn 66: 1.52 -1.21 -2.76; O 74: -3.21 -0.02 -1.08; O 94: -0.04 -3.38 -0.48; O 90: -0.39 3.41 1.41; Zn 67: 1.53 1.99 -2.85; Ga 29: -0.85 0.23 -3.78; In 17: 0.97 -3.52 1.33; In 0: -1.44 4.01 -1.65", "about_this_form": ["Its H is bonded as at charge +1, and metals nearby trap the two further electrons. Except in Ga-rich films with no In, such forms nearly always lie over their site's form at +1 in HSE06, even with the Fermi level at the conduction edge.", "The film doesn't go back once this defect is undone, so its changes include a lasting rearrangement."], "atoms": [{"line": "O 1s of atom 127", "is": "a hydroxyl's O", "neighbours_(and_how_many_O_each_metal_has)": "In at 2.23 Å (5 O), In at 2.31 Å (6 O), In at 2.34 Å (3 O); H at 0.977 Å", "from_the_defect_Å": 0.98, "in_the_perfect_film": "In at 2.07 Å (5 O), In at 2.11 Å (5 O), In at 2.18 Å (6 O)", "moved_from_there_Å": 0.19, "initial-state_shift_in_r²SCAN_eV": 1.43, "of_which_the_change_from_the_perfect_film_eV": 1.82, "shift_with_the_hole_eV": {"r²SCAN": 1.9, "LAK": 2.04, "HSE06": 1.94}}, {"line": "In 3d of atom 8", "is": "a metal with a share of the trapped electrons", "neighbours": "O at 2.10, 2.30 and 2.34 Å; nearest metal In at 2.82 Å", "from_the_defect_Å": 2.56, "in_the_perfect_film": "O at 2.11, 2.12, 2.12, 2.17 and 2.21 Å; nearest metal Zn at 3.21 Å", "moved_from_there_Å": 0.42, "s_electrons_gained_in_r²SCAN": 0.26, "initial-state_shift_in_r²SCAN_eV": 0.58, "of_which_the_change_from_the_perfect_film_eV": 0.69, "shift_with_the_hole_eV": {"r²SCAN": -0.04, "LAK": -0.02, "HSE06": -0.05}}, {"line": "In 3d of atom 0", "is": "a metal with a share of the trapped electrons", "neighbours": "O at 2.15, 2.18, 2.25 and 2.29 Å; nearest metal In at 2.82 Å", "from_the_defect_Å": 4.57, "in_the_perfect_film": "O at 2.06, 2.11, 2.14, 2.27, 2.33 and 2.54 Å; nearest metal Zn at 3.08 Å", "moved_from_there_Å": 0.3, "s_electrons_gained_in_r²SCAN": 0.06, "initial-state_shift_in_r²SCAN_eV": 0.31, "of_which_the_change_from_the_perfect_film_eV": 0.39, "shift_with_the_hole_eV": {"r²SCAN": -0.25, "LAK": -0.26, "HSE06": -0.29}}], "other_atoms_within_4_Å": {"columns": "the atom (and its neighbours), its distance from the defect in Å, its initial-state shift in r²SCAN, and the change in that from the perfect film, in eV", "rows": ["O 164 (InGaZn) 2.22 -0.06 0.39", "O 139 (InGaZn, was InGaZn2) 2.31 -0.11 -0.29", "In 15 (5 O) 2.48 0.32 0.38", "In 11 (6 O) 2.51 0.21 0.55", "Zn 49 (4 O) 2.86 0.35 0.08", "O 161 (In3Zn) 2.91 0.13 0.05", "Ga 45 (4 O) 3.08 -0.45 -0.41", "O 99 (Zn4) 3.23 0.22 0.03", "O 80 (GaZn2, was InGaZn2) 3.31 -0.41 -0.50", "Zn 66 (4 O) 3.38 0.03 0.13", "O 74 (In3Zn) 3.39 -0.05 0.16", "O 94 (In3) 3.42 -0.14 0.06", "O 90 (In2Ga, was In3Ga) 3.71 -0.57 -0.69", "Zn 67 (4 O) 3.80 -0.07 -0.03", "Ga 29 (4 O) 3.88 -0.18 0.27", "In 17 (6 O) 3.89 -0.01 0.10"]}, "initial-state_shifts_in_r²SCAN_of_the_cell's_95_O_other_than_a_hydroxyl's": {"mean_change_from_the_perfect_film_of_the_8_within_4_Å_eV": -0.1, "greatest_eV": {"here": 0.74, "at_the_same_sites_in_the_perfect_film": 0.64}, "number_over_+0.8_eV": {"here": 0, "at_the_same_sites_in_the_perfect_film": 0}}, "rough_addition_to_the_shifts_beside_the_defect_if_it_were_alone,_with_no_background_or_free_carriers,_as_a_point_charge_in_the_film's_calculated_static_permittivity_eV": -0.2, "mean_seconds_for_one_hole_on_16_vCPUs,_with_the_last_two_starting_from_r²SCAN's_orbitals": {"the start in PBEsol": 328, "r²SCAN": 552, "LAK": 693, "HSE06": 3161}, "run_times": ["r²SCAN ground state, with core levels and field gradients, in VASP, 2 runs (168 to 169 atoms): 495 to 1,333 s each on 16 vCPUs (AMD EPYC).", "single points with a core hole in r²SCAN, then LAK, then HSE06, in VASP, 3 runs (169 atoms): 3,979 to 5,217 s each on 16 vCPUs (AMD EPYC).", "LAK ground state, with core levels and field gradients, in VASP (169 atoms): 1,261 s on 16 vCPUs (AMD EPYC).", "HSE06 ground state, with core levels and field gradients, in VASP (169 atoms): 2,900 s on 16 vCPUs (Intel Xeon)."]}